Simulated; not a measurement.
{"formula": "ErPdAl", "space_group": "P-62m", "property": "electric field gradients and quadrupole couplings", "method": {"name": "r²SCAN", "program": "our DFT code", "known_error": "In our tests on 74 crystals, 83 quadrupole couplings of various elements lay typically 10% from the measured ones, and within 25% four times in five, though small ones can be far off."}, "notes": ["In our tests on five metals of lanthanides with 4f in the core, each relaxed in both codes, our DFT code's and VASP's gradients at atoms other than the lanthanide and Pt differed by up to a quarter, and small ones and their asymmetries by more.", "The remaining notes are on the crystal's structure and ground state.", "A real form can lie above another if it is made at high pressure or temperature. DFT can also misrank two forms, as r²SCAN puts rutile above anatase, and hcp Co above bcc.", "Er is calculated as trivalent, with its 4f electrons held in the core, so their moment and levels are left out. Its PAW file is pslibrary's, regenerated with an added f projector that was set by agreement with VASP."], "caution": "Some of these results are doubtful; see the notes after them.", "structure": {"cell": {"a": 7.16, "c": 3.915}, "sites": [["Er", "3f", 0.4159, 0, 0], ["Pd", "1a", 0, 0, 0], ["Pd", "2d", "1/3", "2/3", 0.5], ["Al", "3g", 0.7601, 0, 0.5]], "relaxed_in": "r²SCAN", "starting_structure": "a calculated one from the Materials Project"}, "values": {"sites": null}, "ground_state": {"method": "r²SCAN", "program": "our DFT code", "energy_above_hull_meV_per_atom": 13, "magnetic_order_without_4f_moments": "none"}, "notes_on_the_results": {"notes": ["The gradients are for atoms at rest. Vzz is the tensor's principal value of largest size, in 10²¹ V/m², and η its asymmetry. C_Q is the size of eQVzz/h, for ²⁷Al, which has spin 5/2 and Q = +146.6 mb (Stone, IAEA, INDC(NDS)-0833, 2021). A site's number counts its element's sites in the structure's order. None is given as a value, since a gradient at Al didn't settle.", "The gradient at Al didn't settle, since its Vzz of about −0.16 changes by 0.11 on a coarser mesh of k-points.", "Vzz at other sites: Er −4.92, Pd1 +1.87, Pd2 +14.2. Vzz at Er is unsure, since the 4f electrons are frozen as a round shell, which leaves out their own gradient. Vzz at Pd1 is unsure, since it changes much with the k-points.", "At another element's site that isn't called unsure, a coarser mesh of k-points may change the gradient by up to a quarter, or by 0.04 × 10²¹ V/m² where it is small.", "The remaining notes are on the crystal's structure and ground state.", "The crystal lies 13 meV per atom above another structure of this formula, one from the Materials Project in space group Pnma."]}, "run_times": {"this_property": ["Our DFT code, r²SCAN single point with electric field gradients (9 atoms, 3,024 k-points): 21 s on 16 vCPUs (AMD EPYC).", "Our DFT code, r²SCAN single point with electric field gradients (9 atoms, 1,296 k-points): 42 s on 4 vCPUs (AMD EPYC).", "Together these used 8.4 vCPU-minutes."]}}